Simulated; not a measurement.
{"formula": "Mg4Te3S", "space_group": "Pmn2_1", "property": "band gap under pressure", "method": {"name": "r²SCAN+rVV10, from cells of slightly less and more volume with the shape and atoms relaxed, at 0 K", "program": "dft", "known_error": "In our tests of r²SCAN on nine mostly stiff crystals without moments, the gap's dE/d ln V was on average 1.0 eV from the measured one and its dE/dP 7 meV per GPa, though a soft crystal's error per GPa can be many times that."}, "notes": ["The slopes leave out spin–orbit coupling, which can change them.", "The remaining notes are on the crystal's structure and ground state.", "The gap in r²SCAN+rVV10 is typically 20 to 30% too narrow, by our tests.", "With spin–orbit coupling a gap in r²SCAN+rVV10 is usually too narrow, so it needn't be nearer the real one than the gap without."], "caution": "The crystal's structure or ground state is in some doubt; see the notes after the results.", "values": {"gap_slope_with_pressure_meV_per_GPa": 92.3, "gap_slope_with_log_volume_eV": -4.0, "least_direct_gap_slope_with_log_volume_eV": -4.06, "hydrostatic_bulk_modulus_GPa": 43.3}, "structure": {"cell": {"a": 8.837, "b": 7.648, "c": 7.172}, "sites": [["Mg", "2a", 0, 0.1335, 0], ["Mg", "2a", 0, 0.8259, 0.4546], ["Mg", "4b", 0.2308, 0.6783, 0.0009], ["Te", "2a", 0, 0.1581, 0.6114], ["Te", "4b", 0.2481, 0.3301, 0.1127], ["S", "2a", 0, 0.8285, 0.1112]], "relaxed_in": "r²SCAN+rVV10", "starting_structure": "a calculated one from the Alexandria database"}, "ground_state": {"method": "r²SCAN+rVV10", "program": "dft", "energy_above_hull_meV_per_atom": 28, "band_gap_eV": 3.07, "band_gap_with_spin_orbit_eV": 2.89, "magnetic_order": "none"}, "notes_on_the_results": {"notes": ["With 2% less and more volume (steps of 0.02 in ln V), and the shape and atoms relaxed, the pressure changes by +0.90 and −0.83 GPa, which is a bulk modulus of 43.3 GPa. Each 1% of volume changes a by 0.34%, b by 0.33% and c by 0.33%.", "The r²SCAN+rVV10 gap changes by +79 meV when squeezed and by −81 meV when stretched, so dE/d ln V is −4.00 eV and dE/dP is 92.3 meV per GPa.", "The least direct gap changes by +80 meV when squeezed and by −82 meV when stretched, so its dE/d ln V is −4.06 eV and its dE/dP is 93.7 meV per GPa.", "The remaining notes are on the crystal's structure and ground state.", "Learned potentials relaxed some other structures of this formula and put them higher, and DFT didn't calculate them, so one may still be lower."]}, "run_times": {"this_property": ["r²SCAN+rVV10 relaxation in a fixed cell, 6 runs (16 atoms, 96 k-points): from 17 s (1 step) to 36 s (4 steps) on 16 vCPUs (AMD EPYC), summing to 2.8 min.", "r²SCAN+rVV10 single point with band energies, 3 runs (16 atoms, 24 k-points): from 11 s (bands at 31 k-points) to 15 s (bands at 34 k-points) on 16 vCPUs (AMD EPYC), summing to 40 s.", "Together these used 55 vCPU-minutes."]}}